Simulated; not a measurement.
{"material": "Cd(0001) on Mo-ended Mo₂B(001) (CuAl₂ structure)", "family": "metal films on borides", "design": {"metal": "Cd(0001)", "substrate": "Mo2B(001):Mo"}, "interface": "Cd(0001) on Mo-ended Mo₂B(001) (CuAl₂ structure)", "metal_structure": "hcp", "model": "A clean film on a clean face, at 0 K. It is strained to a common cell with at least six of its atoms to a layer, and never to a smaller one or a multiple of that, even where the two lattices match, so it usually meets the face at many different sites. The work of adhesion is the work to part them, or twice the metal's surface energy if that is less. The contact angle follows from it by the Young–Dupré equation.", "method": "r²SCAN+rVV10 with PAW at 450 eV, in the DFT code. The learned potential PET-MAD searched for the face's reconstruction and the film's placing, and DFT relaxed the lowest that it found, with the ceramic's lower half held and the film's outer layers rigid. There is no dipole correction. The metal's surface energy is for the film's own strain, by r²SCAN+rVV10, with its own PAW datasets and a smooth cutoff centred on 390 eV. The crystal was strained in the plane as the film is, and its planes' spacing was relaxed. A slab of eight such planes, with one cell in the plane and so no room to reconstruct, was relaxed along its normal, and counted from that crystal. Left free, its planes had moved sideways by under 0.5 Å. With no strain that method gives 0.46 J/m², against 0.46 at 450 eV in the DFT code. Each material's crystal, the ceramic's surface energy and an insulator's band edges were calculated once beforehand, and aren't among this design's timed runs. The crystals and edges are from the DFT code, and a surface energy whose method isn't given above is from the DFT code.", "check_against_measurements": {"summary": "The work of adhesion was compared with published wetting, mostly read at second hand (Samsonov 1973, Passerone 2006 and 2007, and others). Nearly all is of liquid drops, whose works were divided by 0.78, the median ratio of the liquids' measured tensions to the calculated surface energies. On 18 pairs, changes were 1.21 J/m² off, against 1.36 for predicting none. All 18 were calculated to wet fully, though 13 were measured at over 90°, perhaps on oxidised faces. Each value is then twice the metal's surface energy, whatever the substrate. With one disputed pair, Cu on TiB₂, the method is no better than predicting no change. The height is unchecked. Those pairs are all on TiB₂, ZrB₂ and HfB₂, so the other borides are unchecked, as are films of Sb, Bi and compounds.", "properties": {"work of adhesion": {"bar": "missed, with an error in a change of 1.21 J/m² where at most 0.45 was allowed, and 55% of signs right where 80% were needed", "least_change_taken_as_resolved": "1.3 J/m²"}}}, "warnings": ["This face's ending names its highest atoms, or an ionic crystal's highest cation, which needn't make up its whole outer plane."], "caution": "Some of these results are doubtful; see the notes after them.", "work_of_adhesion_J_per_m2": 1.01, "work_to_part_J_per_m2": 2.71, "work_to_part_before_sides_relax_J_per_m2": 2.97, "work_to_part_by_PET_MAD_J_per_m2": 2.2, "given_back_as_sides_relax_J_per_m2": {"film": 0.13, "ceramic": 0.13}, "contact_angle_degrees": 0, "metal_surface_energy_J_per_m2": 0.51, "ceramic_surface_energy_mean_of_both_faces_J_per_m2": 3.36, "first_layer_above_highest_ceramic_atom_angstrom": 2.37, "first_layer_to_nearest_ceramic_atom": {"Cd–Mo": {"least_angstrom": 2.81, "mean_angstrom": 2.88, "film_atoms": 15, "film_atoms_near_the_least": 15, "near_means_within_angstrom": 0.35}, "Cd–B": {"least_angstrom": 3.46, "mean_angstrom": 3.88, "film_atoms": 15, "film_atoms_near_the_least": 8, "near_means_within_angstrom": 0.35}}, "in_the_top_angstrom_of_a_cell_of_the_bare_face": "4 Mo and 1 B", "area_angstrom2": 122.3, "film_principal_strains": [0.0537, 0.0139], "angle_as_laid_between_film_shortest_in_plane_bond_and_face_shortest_repeat_degrees": 14.0, "k_mesh": [3, 3, 1], "crystals": ["Mo₂B is indexed in I4/mcm, with a = 5.530 Å, c = 4.740 Å, as DFT relaxed it. It started from the Crystallography Open Database's entry 1511240, which PET-MAD relaxed first."], "structure_relaxed_by_PET_MAD": {"cell_angstrom": [[11.06, 0.0, 0.0], [0.0, 11.06, 0.0], [0.0, 0.0, 29.194]], "elements": ["Mo", "Mo", "Mo", "Mo", "Mo", "Mo", "Mo", "Mo", "Mo", "Mo", "Mo", "Mo", "Mo", "Mo", "Mo", "Mo", "B", "B", "B", "B", "B", "B", "B", "B", "Mo", "Mo", "Mo", "Mo", "Mo", "Mo", "Mo", "Mo", "Mo", "Mo", "Mo", "Mo", "Mo", "Mo", "Mo", "Mo", "B", "B", "B", "B", "B", "B", "B", "B", "Mo", "Mo", "Mo", "Mo", "Mo", "Mo", "Mo", "Mo", "Mo", "Mo", "Mo", "Mo", "Mo", "Mo", "Mo", "Mo", "B", "B", "B", "B", "B", "B", "B", "B", "Mo", "Mo", "Mo", "Mo", "Mo", "Mo", "Mo", "Mo", "Mo", "Mo", "Mo", "Mo", "Mo", "Mo", "Mo", "Mo", "B", "B", "B", "B", "B", "B", "B", "B", "Cd", "Cd", "Cd", "Cd", "Cd", "Cd", "Cd", "Cd", "Cd", "Cd", "Cd", "Cd", "Cd", "Cd", "Cd", "Cd", "Cd", "Cd", "Cd", "Cd", "Cd", "Cd", "Cd", "Cd", "Cd", "Cd", "Cd", "Cd", "Cd", "Cd", "Cd", "Cd", "Cd", "Cd", "Cd", "Cd", "Cd", "Cd", "Cd", "Cd", "Cd", "Cd", "Cd", "Cd", "Cd", "Cd", "Cd", "Cd", "Cd", "Cd", "Cd", "Cd", "Cd", "Cd", "Cd", "Cd", "Cd", "Cd", "Cd", "Cd"], "positions_angstrom": [[3.685, 10.178, 13.213], [3.763, 4.532, 13.341], [9.253, 9.898, 13.281], [9.12, 4.561, 13.233], [1.179, 9.125, 13.303], [0.851, 3.665, 13.285], [6.596, 9.319, 13.249], [6.543, 3.734, 13.303], [1.911, 6.471, 13.311], [1.66, 1.025, 13.32], [7.416, 6.732, 13.337], [7.29, 0.999, 13.257], [4.45, 7.488, 13.3], [4.556, 1.775, 13.3], [10.117, 7.321, 13.243], [9.947, 1.693, 13.319], [2.792, 8.292, 11.92], [2.749, 2.769, 12.27], [8.317, 8.294, 11.906], [8.278, 2.751, 12.023], [-0.021, -0.082, 12.299], [0.011, 5.503, 12.292], [5.521, 0.015, 12.107], [5.556, 5.604, 12.42], [0.931, 7.291, 10.965], [0.926, 1.811, 10.977], [6.431, 7.333, 10.974], [6.434, 1.849, 10.946], [3.747, 6.423, 10.985], [3.676, 0.974, 10.958], [9.267, 6.41, 10.95], [9.255, 0.91, 10.955], [4.636, 9.265, 10.935], [4.579, 3.73, 10.986], [10.192, 9.232, 10.949], [10.13, 3.702, 10.972], [1.813, 10.153, 10.959], [1.815, 4.574, 10.997], [7.36, 10.168, 10.921], [7.302, 4.632, 10.978], [2.773, 8.283, 9.89], [2.757, 2.776, 9.734], [8.304, 8.284, 9.878], [8.29, 2.773, 9.839], [0.004, 0.007, 9.683], [0.01, 5.507, 9.686], [5.519, 0.023, 9.734], [5.524, 5.524, 9.681], [3.703, 10.123, 8.545], [3.703, 4.593, 8.545], [9.233, 10.123, 8.545], [9.233, 4.593, 8.545], [0.938, 9.233, 8.545], [0.938, 3.702, 8.545], [6.468, 9.233, 8.545], [6.468, 3.702, 8.545], [1.828, 6.468, 8.545], [1.828, 0.938, 8.545], [7.358, 6.468, 8.545], [7.358, 0.938, 8.545], [4.593, 7.358, 8.545], [4.593, 1.828, 8.545], [10.123, 7.358, 8.545], [10.123, 1.828, 8.545], [0.0, 11.06, 7.391], [0.0, 5.53, 7.391], [5.53, 11.06, 7.391], [5.53, 5.53, 7.391], [2.765, 8.295, 7.383], [2.765, 2.765, 7.383], [8.295, 8.295, 7.383], [8.295, 2.765, 7.383], [0.929, 7.368, 6.202], [0.929, 1.838, 6.202], [6.459, 7.368, 6.202], [6.459, 1.838, 6.202], [3.692, 6.459, 6.202], [3.692, 0.929, 6.202], [9.222, 6.459, 6.202], [9.222, 0.929, 6.202], [4.601, 9.222, 6.202], [4.601, 3.692, 6.202], [10.132, 9.222, 6.202], [10.132, 3.692, 6.202], [1.838, 10.131, 6.202], [1.838, 4.601, 6.202], [7.368, 10.131, 6.202], [7.368, 4.601, 6.202], [2.765, 8.295, 5.5], [2.765, 2.765, 5.5], [8.295, 8.295, 5.5], [8.295, 2.765, 5.5], [0.0, 11.06, 5.506], [0.0, 5.53, 5.506], [5.53, 11.06, 5.506], [5.53, 5.53, 5.506], [4.025, 6.167, 15.814], [6.03, 8.105, 15.781], [5.567, 11.063, 15.489], [5.059, 14.319, 15.792], [8.845, 8.058, 15.691], [8.411, 10.982, 15.786], [8.249, 13.803, 15.536], [7.252, 5.354, 15.805], [11.759, 7.588, 15.773], [11.275, 10.496, 15.58], [11.232, 13.296, 15.835], [10.371, 5.146, 15.672], [14.204, 8.996, 15.716], [14.032, 12.099, 15.819], [13.174, 15.302, 15.792], [5.477, 4.986, 18.325], [7.572, 7.269, 18.331], [6.798, 10.157, 18.229], [6.268, 13.08, 18.204], [10.512, 6.655, 18.298], [9.769, 9.606, 18.226], [9.193, 12.564, 18.265], [8.474, 15.429, 18.305], [13.497, 5.839, 18.344], [12.694, 8.81, 18.323], [12.088, 11.743, 18.306], [11.409, 14.777, 18.366], [4.573, 7.936, 18.357], [3.937, 10.873, 18.311], [14.361, 13.872, 18.323], [4.212, 6.279, 20.908], [6.424, 8.491, 20.908], [5.687, 11.44, 20.908], [4.95, 14.39, 20.908], [9.374, 7.754, 20.908], [8.636, 10.703, 20.908], [7.899, 13.652, 20.908], [7.162, 5.542, 20.908], [12.323, 7.016, 20.908], [11.586, 9.966, 20.908], [10.848, 12.915, 20.908], [10.111, 4.804, 20.908], [14.535, 9.228, 20.908], [13.798, 12.178, 20.908], [13.06, 15.127, 20.908], [5.441, 5.05, 23.694], [7.653, 7.262, 23.694], [6.916, 10.212, 23.694], [6.178, 13.161, 23.694], [10.602, 6.525, 23.694], [9.865, 9.474, 23.694], [9.128, 12.424, 23.694], [8.39, 15.373, 23.694], [13.552, 5.788, 23.694], [12.815, 8.737, 23.694], [12.077, 11.686, 23.694], [11.34, 14.636, 23.694], [4.704, 8.0, 23.694], [3.966, 10.949, 23.694], [14.289, 13.898, 23.694]]}, "structure_relaxed_by_DFT": {"cell_angstrom": [[11.06, 0.0, 0.0], [0.0, 11.06, 0.0], [0.0, 0.0, 29.194]], "elements": ["Mo", "Mo", "Mo", "Mo", "Mo", "Mo", "Mo", "Mo", "Mo", "Mo", "Mo", "Mo", "Mo", "Mo", "Mo", "Mo", "B", "B", "B", "B", "B", "B", "B", "B", "Mo", "Mo", "Mo", "Mo", "Mo", "Mo", "Mo", "Mo", "Mo", "Mo", "Mo", "Mo", "Mo", "Mo", "Mo", "Mo", "B", "B", "B", "B", "B", "B", "B", "B", "Mo", "Mo", "Mo", "Mo", "Mo", "Mo", "Mo", "Mo", "Mo", "Mo", "Mo", "Mo", "Mo", "Mo", "Mo", "Mo", "B", "B", "B", "B", "B", "B", "B", "B", "Mo", "Mo", "Mo", "Mo", "Mo", "Mo", "Mo", "Mo", "Mo", "Mo", "Mo", "Mo", "Mo", "Mo", "Mo", "Mo", "B", "B", "B", "B", "B", "B", "B", "B", "Cd", "Cd", "Cd", "Cd", "Cd", "Cd", "Cd", "Cd", "Cd", "Cd", "Cd", "Cd", "Cd", "Cd", "Cd", "Cd", "Cd", "Cd", "Cd", "Cd", "Cd", "Cd", "Cd", "Cd", "Cd", "Cd", "Cd", "Cd", "Cd", "Cd", "Cd", "Cd", "Cd", "Cd", "Cd", "Cd", "Cd", "Cd", "Cd", "Cd", "Cd", "Cd", "Cd", "Cd", "Cd", "Cd", "Cd", "Cd", "Cd", "Cd", "Cd", "Cd", "Cd", "Cd", "Cd", "Cd", "Cd", "Cd", "Cd", "Cd"], "positions_angstrom": [[3.706, 10.284, 13.188], [3.765, 4.558, 13.282], [9.311, 9.83, 13.283], [9.091, 4.574, 13.176], [1.263, 9.084, 13.301], [0.742, 3.787, 13.29], [6.545, 9.329, 13.18], [6.567, 3.738, 13.265], [1.938, 6.385, 13.216], [1.599, 0.912, 13.297], [7.466, 6.75, 13.325], [7.325, 0.934, 13.212], [4.431, 7.58, 13.297], [4.58, 1.754, 13.268], [10.193, 7.301, 13.211], [9.978, 1.714, 13.245], [2.81, 8.287, 11.89], [2.684, 2.758, 12.364], [8.337, 8.289, 11.924], [8.27, 2.742, 11.991], [-0.036, -0.107, 12.19], [-0.004, 5.513, 12.059], [5.536, 0.037, 11.98], [5.574, 5.636, 12.394], [0.958, 7.305, 10.91], [0.935, 1.819, 10.965], [6.449, 7.335, 10.947], [6.443, 1.858, 10.913], [3.768, 6.435, 10.955], [3.655, 0.997, 10.934], [9.256, 6.427, 10.909], [9.243, 0.909, 10.916], [4.627, 9.271, 10.9], [4.563, 3.726, 10.97], [10.181, 9.219, 10.913], [10.103, 3.682, 10.918], [1.816, 10.123, 10.923], [1.839, 4.55, 10.963], [7.376, 10.147, 10.887], [7.298, 4.632, 10.934], [2.788, 8.28, 9.843], [2.755, 2.774, 9.706], [8.3, 8.282, 9.826], [8.279, 2.773, 9.806], [0.009, 0.01, 9.722], [0.017, 5.5, 9.762], [5.515, 0.033, 9.785], [5.524, 5.524, 9.685], [3.703, 10.123, 8.545], [3.703, 4.593, 8.545], [9.233, 10.123, 8.545], [9.233, 4.593, 8.545], [0.938, 9.233, 8.545], [0.938, 3.702, 8.545], [6.468, 9.233, 8.545], [6.468, 3.702, 8.545], [1.828, 6.468, 8.545], [1.828, 0.938, 8.545], [7.358, 6.468, 8.545], [7.358, 0.938, 8.545], [4.593, 7.358, 8.545], [4.593, 1.828, 8.545], [10.123, 7.358, 8.545], [10.123, 1.828, 8.545], [0.0, 11.06, 7.391], [0.0, 5.53, 7.391], [5.53, 11.06, 7.391], [5.53, 5.53, 7.391], [2.765, 8.295, 7.383], [2.765, 2.765, 7.383], [8.295, 8.295, 7.383], [8.295, 2.765, 7.383], [0.929, 7.368, 6.202], [0.929, 1.838, 6.202], [6.459, 7.368, 6.202], [6.459, 1.838, 6.202], [3.692, 6.459, 6.202], [3.692, 0.929, 6.202], [9.222, 6.459, 6.202], [9.222, 0.929, 6.202], [4.601, 9.222, 6.202], [4.601, 3.692, 6.202], [10.132, 9.222, 6.202], [10.132, 3.692, 6.202], [1.838, 10.131, 6.202], [1.838, 4.601, 6.202], [7.368, 10.131, 6.202], [7.368, 4.601, 6.202], [2.765, 8.295, 5.5], [2.765, 2.765, 5.5], [8.295, 8.295, 5.5], [8.295, 2.765, 5.5], [0.0, 11.06, 5.506], [0.0, 5.53, 5.506], [5.53, 11.06, 5.506], [5.53, 5.53, 5.506], [4.075, 6.197, 15.778], [6.134, 8.14, 15.752], [5.598, 11.09, 15.486], [5.005, 14.352, 15.733], [8.981, 8.017, 15.699], [8.448, 10.963, 15.762], [8.249, 13.781, 15.503], [7.179, 5.34, 15.774], [11.937, 7.425, 15.737], [11.3, 10.401, 15.596], [11.255, 13.238, 15.772], [10.278, 5.119, 15.669], [14.266, 9.071, 15.703], [14.035, 12.176, 15.774], [13.142, 15.357, 15.754], [5.443, 5.025, 18.253], [7.584, 7.266, 18.251], [6.825, 10.178, 18.166], [6.246, 13.114, 18.127], [10.519, 6.655, 18.23], [9.789, 9.606, 18.191], [9.19, 12.559, 18.184], [8.445, 15.41, 18.23], [13.486, 5.879, 18.278], [12.712, 8.842, 18.238], [12.1, 11.763, 18.228], [11.383, 14.782, 18.278], [4.588, 7.983, 18.274], [3.961, 10.925, 18.233], [14.324, 13.928, 18.246], [4.195, 6.32, 20.788], [6.407, 8.532, 20.788], [5.669, 11.482, 20.788], [4.932, 14.431, 20.788], [9.356, 7.795, 20.788], [8.619, 10.744, 20.788], [7.881, 13.694, 20.788], [7.144, 5.583, 20.788], [12.305, 7.058, 20.788], [11.568, 10.007, 20.788], [10.831, 12.956, 20.788], [10.093, 4.846, 20.788], [14.517, 9.27, 20.788], [13.78, 12.219, 20.788], [13.043, 15.168, 20.788], [5.424, 5.091, 23.574], [7.636, 7.304, 23.574], [6.898, 10.253, 23.574], [6.161, 13.202, 23.574], [10.585, 6.566, 23.574], [9.848, 9.516, 23.574], [9.11, 12.465, 23.574], [8.373, 15.414, 23.574], [13.534, 5.829, 23.574], [12.797, 8.778, 23.574], [12.06, 11.728, 23.574], [11.322, 14.677, 23.574], [4.686, 8.041, 23.574], [3.949, 10.99, 23.574], [14.272, 13.94, 23.574]]}, "work_of_adhesion_is_capped": "The calculated work to part is larger than the metal's own work of cohesion, so the work of adhesion is the latter. The work to part is the interface's, and a margin of under about 0.1 J/m² doesn't settle which would break first.", "notes_on_the_results": {"warnings": ["To fit the cell, the film's area is enlarged by over 5%. The metal's surface energy is that strained film's. The comparison with measurements used unstrained ones, so it doesn't test this one.", "The work to part, the contact angle and any cap on the work of adhesion are the strained film's too. A thick film or a drop would shed the strain, and its values would need a less strained cell."]}, "run_times": ["search of a film's placings with PET-MAD (156 atoms): 119 s on 16 vCPUs (AMD EPYC).", "r²SCAN+rVV10 relaxation of a slab, 5 runs (60 to 156 atoms): 113 to 1,279 s each on 16 vCPUs (AMD EPYC, Intel Xeon).", "r²SCAN+rVV10 relaxation of a metal's crystal and slab, 4 runs (2 to 8 atoms): 20 to 42 s each on 16 vCPUs (AMD EPYC, Intel Xeon)."]}